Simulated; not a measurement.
{"film": "amorphous InGaZnO₄ (cooled at 3 K/ps)", "defect": "one added H", "method": "Plane-wave PAW DFT in VASP 6.6.1, with the potentials In_d, Ga_d_GW, Zn, O and H, at 450 eV, in a periodic amorphous cell of about 72 metal atoms, made self-consistent at the one k-point (¼, ¼, ¼). Each run begins with a rough one in PBEsol, which in a charged cell gives a BRMIX warning, as it starts from neutral atoms. Every run is a single point at a structure that r²SCAN relaxed in our DFT code, in a cell that a learned potential had quenched. A defect's structure is a minimum from a search about one site. It needn't be the lowest there, nor its charge the stable one. The cell has one defect for about 100 O, and a uniform background cancels any charge. Its O are matched to the perfect film's by the least movement, which also names any vacant site, and a distance from the defect is from the nearest of that site and its H. The O K edge is the absorption of X-rays by one O's 1s electron, in the dipole approximation, as the mean of three polarisations. The cell is made self-consistent, without spin, with a whole 1s electron or half of one taken from that O and from the cell, in the meta-GGA r²SCAN or LAK. With that density held, the empty levels are found at four special k-points. A line's energy is its level, plus the cost in total energy of the whole hole in the same functional, plus one constant for each method, which puts crystalline ZnO's highest peak at 537.6 eV, the median of seven published spectra, which span 1.1 eV. Lines are Gaussians, 1 eV wide at half height, and there are no vibrations or excitations of a second electron. Everything is for 528 to 548 eV. The edge is where the cross-section first reaches 0.25 Mb, the mean energy is weighted by it, and a peak is a maximum that stands out by 3% of the highest. An initial-state shift is the depth of r²SCAN's 1s level with no hole, less the mean in the perfect cell. For that, the levels of the half of the atoms that lie furthest from the defect are aligned with the perfect cell's. The O is the hydroxyl's, or at a vacancy the one within 4 Å whose level the vacancy changes most, up or down. It's compared with the O at the same site of the perfect film. A film's spectrum would be the mean over all its O. The initial-state shifts aren't corrected for the charged defect's periodic images or background. In, Ga and Zn count as bonded to O within 2.65, 2.35 and 2.5 Å, and to H within 2.45, 2.2 and 2.25, and H to O within 1.3.", "film's_making": "The film is modelled by 8 cubic, periodic and stoichiometric cells of 168 atoms, with no surface and no hydrogen of their own. A learned potential cooled each from a melt, at 3 K/ps from 1,900 to 700 K, at no pressure. r²SCAN relaxed the cells to zero pressure, though a cube keeps a shear stress of about 1 GPa, and aged them: it put a vacancy (neutral, and +2) or a proton at each O, or a hydride beside each metal atom, relaxed, undid that and relaxed again, and kept any form that was over 0.04 eV lower with no O–O or metal–metal bond. A wider search can still find lower ones. A sputtered or ALD film isn't made so, and its structure may differ.", "known_errors": "At three sites in r²SCAN with a whole hole, a 3×3×3 mesh in place of the four k-points changed the cross-section by 1% on average, and moved the edge and peaks by at most 0.1 eV, though a faint peak can come or go. No larger cell was tried, and no second code has repeated a spectrum.", "lab_check": "Six measured peaks of crystalline β-Ga₂O₃, In₂O₃ and Mg(OH)₂ were compared with our nearest ones. On the scale that we had fixed beforehand, from the highest peaks of ZnO and MgO, r²SCAN's with a whole hole were 1.0 eV off on average, or 30% of the peaks' spacing, which misses our bar of 15%. That matched different peaks of MgO, so after seeing the spectra we set the scale here on ZnO alone. On it the miss is 0.5 eV (15%) with a whole hole in either functional, which is no fresh test. Half a hole does as well on the oxides, but gives no separate first peak in the hydroxide. The heights weren't checked, and we found no measured spectrum of a film like these or of a defect.", "series": "O K edges: added H atoms in amorphous InGaZnO₄ (cooled at 3 K/ps)", "cell": {"name": "cell 8, site 156", "atoms_with_no_defect": "In24 Ga24 Zn24 O96", "side_Å": 12.8, "film's_density_g/cm³": 5.88}, "charge": "+1", "hydrogen_is": "a hydroxyl", "atoms_within_4_Å_of_the_defect_or_described_below,_by_their_numbers_in_this_cell,_xyz_in_Å": "H 168: 0.00 0.00 0.00; O 156: 0.49 -0.30 0.78; O 118: -0.33 1.83 -1.20; O 85: -2.35 -0.18 0.32; Zn 69: 1.21 1.42 1.56; In 2: 0.71 0.40 -2.50; In 18: 1.40 -2.22 0.48; In 9: -1.92 1.99 0.19; In 21: -1.41 -0.99 2.18; O 101: 1.73 -1.43 -1.68; Ga 32: -2.44 -0.76 -1.46; O 112: -1.10 -0.58 -2.69; O 131: -0.52 2.28 1.82; O 143: -0.80 -2.81 0.92; O 84: 2.50 1.09 -1.58; O 83: -0.10 0.07 3.55; Ga 36: 3.42 -0.53 -1.14; O 103: 1.88 3.10 0.83; O 126: 2.63 0.52 2.69; Ga 43: 2.53 2.77 -0.84; O 114: 1.84 -2.22 2.61", "O": "atom 156", "is": "a hydroxyl's O", "neighbours_(and_how_many_O_each_metal_has)": "Zn at 2.02 Å (4 O), In at 2.15 Å (6 O), In at 2.46 Å (6 O); H at 0.969 Å", "from_the_defect_Å": 0.97, "in_the_perfect_film": "Zn at 1.97 Å (4 O), In at 2.10 Å (6 O), In at 2.27 Å (5 O), In at 2.45 Å (6 O)", "moved_from_there_Å": 0.23, "initial-state_shift_in_r²SCAN_eV": 1.08, "of_which_the_change_from_the_perfect_film_eV": 1.24, "absorption_in_the_perfect_film": {"cross-section_in_Mb_at_every_0.5_eV_from_528_eV": {"r²SCAN, whole hole": "0.00 0.00 0.00 0.00 0.01 0.03 0.09 0.22 0.48 0.79 0.93 0.95 0.86 0.65 0.55 0.68 0.81 0.85 0.80 0.72 0.71 0.72 0.72 0.67 0.54 0.44 0.39 0.37 0.39 0.41 0.37 0.31 0.31 0.33 0.34 0.32 0.30 0.30 0.33 0.35 0.35", "r²SCAN, half a hole": "0.00 0.00 0.00 0.01 0.02 0.07 0.15 0.30 0.55 0.80 0.94 0.95 0.83 0.67 0.65 0.79 0.92 0.99 0.96 0.93 0.92 0.92 0.93 0.82 0.66 0.56 0.51 0.51 0.53 0.49 0.43 0.41 0.41 0.40 0.38 0.36 0.34 0.36 0.38 0.40 0.39", "LAK, whole hole": "0.00 0.00 0.00 0.00 0.01 0.04 0.10 0.23 0.49 0.79 0.92 0.95 0.83 0.62 0.55 0.67 0.78 0.80 0.75 0.69 0.69 0.69 0.68 0.64 0.54 0.43 0.39 0.37 0.38 0.40 0.36 0.30 0.30 0.32 0.33 0.32 0.30 0.30 0.32 0.34 0.35"}, "peaks_in_eV_(and_Mb)": {"r²SCAN, whole hole": "533.4 (0.95), 536.5 (0.85), 542.4 (0.41), 545.0 (0.34)", "r²SCAN, half a hole": "533.2 (0.96), 536.5 (0.99)", "LAK, whole hole": "533.4 (0.95), 536.4 (0.80), 542.4 (0.40), 545.0 (0.33)"}, "edge_eV": {"r²SCAN, whole hole": 531.57, "r²SCAN, half a hole": 531.37, "LAK, whole hole": 531.55}, "mean_energy_eV": {"r²SCAN, whole hole": 538.22, "r²SCAN, half a hole": 538.38, "LAK, whole hole": 538.2}}, "absorption_with_the_defect": {"cross-section_in_Mb_at_every_0.5_eV_from_528_eV": {"r²SCAN, whole hole": "0.00 0.00 0.00 0.00 0.00 0.00 0.00 0.00 0.01 0.03 0.09 0.24 0.57 0.99 1.25 1.36 1.22 0.91 0.68 0.64 0.63 0.67 0.70 0.72 0.76 0.73 0.75 0.78 0.69 0.63 0.60 0.54 0.52 0.50 0.40 0.33 0.33 0.35 0.33 0.31 0.32", "r²SCAN, half a hole": "0.00 0.00 0.00 0.00 0.00 0.00 0.00 0.00 0.01 0.04 0.11 0.24 0.46 0.69 0.84 0.95 1.02 0.94 0.86 0.81 0.80 0.79 0.79 0.86 0.86 0.86 0.93 0.91 0.85 0.84 0.81 0.76 0.73 0.62 0.50 0.47 0.46 0.42 0.38 0.37 0.35", "LAK, whole hole": "0.00 0.00 0.00 0.00 0.00 0.00 0.00 0.00 0.01 0.03 0.09 0.23 0.54 1.00 1.33 1.43 1.23 0.88 0.65 0.60 0.60 0.63 0.66 0.69 0.74 0.72 0.70 0.74 0.70 0.61 0.58 0.54 0.52 0.51 0.43 0.34 0.32 0.33 0.33 0.31 0.31"}, "peaks_in_eV_(and_Mb)": {"r²SCAN, whole hole": "535.5 (1.36), 541.4 (0.78)", "r²SCAN, half a hole": "536.0 (1.02), 541.2 (0.94)", "LAK, whole hole": "535.4 (1.43), 541.6 (0.74)"}, "edge_eV": {"r²SCAN, whole hole": 533.52, "r²SCAN, half a hole": 533.52, "LAK, whole hole": 533.56}, "mean_energy_eV": {"r²SCAN, whole hole": 539.41, "r²SCAN, half a hole": 540.05, "LAK, whole hole": 539.39}}, "change_from_the_perfect_film_eV": {"edge": {"r²SCAN, whole hole": 1.94, "r²SCAN, half a hole": 2.14, "LAK, whole hole": 2.01}, "mean energy": {"r²SCAN, whole hole": 1.19, "r²SCAN, half a hole": 1.67, "LAK, whole hole": 1.19}}, "run_times": ["r²SCAN ground state, with core levels and field gradients, in VASP, 2 runs (168 to 169 atoms): 616 to 799 s each on 16 vCPUs (AMD EPYC, Intel Xeon).", "r²SCAN single point with a core hole, and its absorption at that density, in VASP, 2 runs (168 to 169 atoms): 2,489 to 2,547 s each on 16 vCPUs (AMD EPYC).", "r²SCAN single point with half a core hole, and its absorption at that density, in VASP, 2 runs (168 to 169 atoms): 2,387 to 2,466 s each on 16 vCPUs (AMD EPYC).", "LAK single point with a core hole, and its absorption at that density, in VASP, 2 runs (168 to 169 atoms): 1,980 to 2,795 s each on 16 vCPUs (AMD EPYC, Intel Xeon).", "LAK ground state, with core levels and field gradients, in VASP, 2 runs (168 to 169 atoms): 586 to 767 s each on 16 vCPUs (AMD EPYC)."]}